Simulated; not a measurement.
{"material": "amorphous Ge₀.₇Y₀.₃O₁.₈₅ on GaN", "family": "amorphous insulators on GaN and silicon carbide", "design": {"channel": "GaN", "host": "Ge", "guest": "Y", "share": 0.3, "nitrogen": 0}, "what": "one cell of amorphous Ge₀.₇Y₀.₃O₁.₈₅", "formula": "Y12Ge28O74", "method": "Quenched from the melt with the learned potential PET-MAD, which also gave the vibrations, and relaxed with its cell in r²SCAN (our DFT code). The gap with vibrations is from one snapshot, so its difference from the gap at rest is noisy. A gap is at Γ. It passes over one filled level for every 20 anions, and up to as many empty ones that are spread over fewer than ten atoms. The optical permittivity is from r²SCAN in VASP.", "check_against_measurements": {"summary": "Barriers for holes were compared with 18 photoemission values from three groups, mostly of simple oxides on GaN. A change of insulator within one group's values was 0.63 eV off, against 1.03 eV for predicting no change, but among the metal oxides alone it was hardly better than predicting no change. Barriers for electrons failed the same check (1.6 eV off, no better than no change), and oxynitrides, the interface's own dipole and the other properties are unchecked.", "properties": {"barrier for holes": {"bar": "missed, with an error in a change of 0.63 eV, where 0.5 was allowed and predicting no change gives 1.03", "least_change_taken_as_resolved": "0.65 eV"}}, "failed": {"barrier for electrons": "an error in a change of 1.63 eV, against a bar of 0.50 and 1.60 for predicting no change"}}, "known_limit": "Against 12 measured cases on GaN and SiC, ten of this method's conduction edges were within about 0.8 eV, as often high as low. MgO's was about 3 eV too low, and that of an oxide of Al and Ti 1.5 eV too high. So a change in the barrier for electrons between insulators was no better than predicting none.", "caveats": ["By our own rule, a cell is partly crystallised if its cations' strongest Bragg peak is over half a perfect crystal's. Glassy ones have 0.15 to 0.4 of it, and some lie between.", "The hybrid's gaps of these glasses can miss those of real films by about 2 eV either way. Silica's is 9.9 eV against a measured 8.9 (Afanas'ev and Stesmans, 2000), and MgO's barriers on GaN are 2.3 eV for holes and 0.1 for electrons, against a measured 1.2 and 2.8 (Supardan and colleagues, 2019)."], "quench_ps": 14.4, "partly_crystallised": false, "density_g_cm3": 4.422, "optical_permittivity_zz": 3.144, "gap_ev": {"r2scan": 3.627, "hse06": 4.803, "dielectric_dependent_pbe0": 6.256, "dielectric_dependent_pbe0_with_vibrations": 5.511}, "cations": {"Ge": {"anions_around": 4.321, "median_bond_angstrom": 1.771}, "Y": {"anions_around": 7.25, "median_bond_angstrom": 2.347}}, "largest_force_left_ev_angstrom": 0.053, "structure_from_learned_potential": {"lattice_angstrom": [[11.765, 0.0, 0.0], [0.0, 11.765, 0.0], [0.0, 0.0, 11.765]], "sites_fractional": [["Ge", 0.744, 0.9768, 0.8814], ["O", 0.6123, 0.134, 0.1261], ["O", 0.1828, 0.8059, 0.2167], ["O", 0.5116, 0.3467, 0.465], ["O", 0.6318, 0.5976, 0.4144], ["O", 0.3813, 0.9301, 0.7624], ["Ge", 0.7441, 0.6479, 0.1627], ["Ge", 0.9487, 0.9949, 0.245], ["O", 0.0319, 0.4289, 0.9879], ["Y", 0.4417, 0.9715, 0.9466], ["O", 0.0299, 0.4357, 0.4118], ["O", 0.5101, 0.6035, 0.7242], ["Y", 0.6754, 0.4235, 0.4406], ["Y", 0.9391, 0.1816, 0.0423], ["O", 0.2393, 0.2227, 0.1114], ["O", 0.6988, 0.4706, 0.6219], ["O", 0.429, 0.1977, 0.2531], ["Y", 0.9424, 0.2671, 0.3778], ["O", 0.3809, 0.4994, 0.8811], ["O", 0.8287, 0.4172, 0.3117], ["Ge", 0.3264, 0.8428, 0.2108], ["Ge", 0.817, 0.3002, 0.6732], ["O", 0.2797, 0.5077, 0.6192], ["O", 0.3682, 0.9411, 0.1142], ["Ge", 0.4524, 0.2985, 0.586], ["Ge", 0.066, 0.4333, 0.1381], ["O", 0.4325, 0.5029, 0.2448], ["O", 0.7151, 0.8265, 0.3733], ["O", 0.3143, 0.0093, 0.5356], ["O", 0.2165, 0.1051, 0.33], ["O", 0.6299, 0.9186, 0.9586], ["O", 0.2093, 0.4904, 0.1493], ["O", 0.9696, 0.072, 0.3728], ["O", 0.8043, 0.9832, 0.1941], ["Ge", 0.7095, 0.8562, 0.6647], ["Y", 0.2078, 0.6782, 0.5454], ["O", 0.1503, 0.8492, 0.4548], ["O", 0.8686, 0.4135, 0.7573], ["O", 0.7742, 0.69, 0.025], ["Ge", 0.3768, 0.5288, 0.7279], ["Ge", 0.4946, 0.4413, 0.9606], ["O", 0.7296, 0.5038, 0.1213], ["Y", 0.297, 0.6627, 0.9533], ["O", 0.8167, 0.3305, 0.0437], ["O", 0.5146, 0.5749, 0.0301], ["O", 0.3685, 0.708, 0.1442], ["Ge", 0.5311, 0.2548, 0.1659], ["Ge", 0.2805, 0.206, 0.2516], ["O", 0.6795, 0.0315, 0.7555], ["O", 0.309, 0.2612, 0.5904], ["Ge", 0.2224, 0.192, 0.9683], ["Ge", 0.4224, 0.7899, 0.7341], ["Ge", 0.5949, 0.153, 0.7535], ["Y", 0.1892, 0.3856, 0.5096], ["O", 0.8159, 0.3049, 0.5235], ["Ge", 0.6169, 0.4971, 0.7399], ["O", 0.5043, 0.1624, 0.6324], ["O", 0.9639, 0.8524, 0.2832], ["Y", 0.136, 0.0431, 0.4776], ["Ge", 0.7448, 0.6886, 0.4307], ["Ge", 0.7699, 0.3655, 0.1812], ["O", 0.7197, 0.5967, 0.8045], ["Ge", 0.0784, 0.6456, 0.8149], ["O", 0.2601, 0.3397, 0.3258], ["O", 0.9104, 0.1845, 0.7062], ["O", 0.2631, 0.3199, 0.8991], ["O", 0.475, 0.3994, 0.7005], ["O", 0.2809, 0.0749, 0.9073], ["O", 0.8147, 0.2112, 0.2294], ["O", 0.4912, 0.1363, 0.8553], ["O", 0.1439, 0.7425, 0.9033], ["O", 0.784, 0.8493, 0.7988], ["O", 0.5776, 0.812, 0.725], ["O", 0.0789, 0.2203, 0.9222], ["O", 0.0638, 0.6563, 0.6647], ["O", 0.373, 0.7812, 0.5782], ["Ge", 0.4869, 0.6198, 0.1717], ["O", 0.6171, 0.4263, 0.8795], ["O", 0.0249, 0.3036, 0.1932], ["Y", 0.8624, 0.5874, 0.6689], ["Y", 0.8269, 0.4976, 0.9397], ["O", 0.9385, 0.6133, 0.8454], ["O", 0.9823, 0.5428, 0.1937], ["O", 0.0237, 0.0517, 0.1351], ["O", 0.2555, 0.5498, 0.4046], ["O", 0.6055, 0.7016, 0.198], ["O", 0.6286, 0.3406, 0.2398], ["O", 0.5385, 0.9309, 0.5103], ["O", 0.8254, 0.6599, 0.2868], ["O", 0.66, 0.0723, 0.3621], ["O", 0.6859, 0.2677, 0.7378], ["O", 0.8584, 0.5827, 0.4724], ["Ge", 0.0876, 0.7916, 0.3308], ["Ge", 0.669, 0.9478, 0.4422], ["O", 0.3869, 0.8451, 0.3465], ["O", 0.1009, 0.3419, 0.7223], ["O", 0.0697, 0.2312, 0.522], ["O", 0.8359, 0.0656, 0.9444], ["Ge", 0.052, 0.2071, 0.673], ["O", 0.1695, 0.5254, 0.8456], ["Ge", 0.7172, 0.0959, 0.2264], ["Ge", 0.9479, 0.5486, 0.3463], ["Y", 0.634, 0.736, 0.9042], ["Ge", 0.2872, 0.4823, 0.279], ["O", 0.4434, 0.7739, 0.8996], ["O", 0.7519, 0.9602, 0.5657], ["O", 0.3141, 0.6774, 0.7522], ["O", 0.7569, 0.732, 0.5881], ["Ge", 0.1264, 0.3793, 0.8705], ["O", 0.4701, 0.3271, 0.0499], ["O", 0.0548, 0.6585, 0.387], ["Y", 0.3259, 0.0961, 0.7113], ["Ge", 0.397, 0.8991, 0.4856], ["O", 0.138, 0.0872, 0.6762]]}, "structure_after_r2scan": {"lattice_angstrom": [[12.015, -0.142, -0.31], [-0.142, 11.825, -0.184], [-0.31, -0.184, 11.337]], "sites_fractional": [["Ge", 0.739, 0.9826, 0.8908], ["O", 0.5951, 0.1234, 0.1172], ["O", 0.1769, 0.7925, 0.2124], ["O", 0.5158, 0.334, 0.4467], ["O", 0.6367, 0.5902, 0.4034], ["O", 0.398, 0.9392, 0.7634], ["Ge", 0.7352, 0.6455, 0.1677], ["Ge", 0.9402, 0.9916, 0.2342], ["O", 0.035, 0.4041, 0.9863], ["Y", 0.4549, 0.9813, 0.9571], ["O", 0.0272, 0.4364, 0.4167], ["O", 0.5222, 0.6028, 0.7437], ["Y", 0.6764, 0.4177, 0.4379], ["Y", 0.9507, 0.1927, 0.031], ["O", 0.202, 0.2122, 0.1083], ["O", 0.6988, 0.4728, 0.6232], ["O", 0.414, 0.1883, 0.2325], ["Y", 0.9371, 0.2618, 0.3837], ["O", 0.374, 0.491, 0.8697], ["O", 0.8276, 0.4152, 0.3131], ["Ge", 0.3158, 0.8354, 0.2043], ["Ge", 0.8281, 0.2976, 0.6799], ["O", 0.274, 0.506, 0.624], ["O", 0.3542, 0.9233, 0.0981], ["Ge", 0.4549, 0.2958, 0.5702], ["Ge", 0.063, 0.4274, 0.1463], ["O", 0.4303, 0.5027, 0.2542], ["O", 0.709, 0.8192, 0.3731], ["O", 0.318, 0.0124, 0.5331], ["O", 0.2125, 0.1095, 0.3317], ["O", 0.6342, 0.9191, 0.9684], ["O", 0.2016, 0.4855, 0.1538], ["O", 0.9675, 0.0691, 0.369], ["O", 0.7945, 0.975, 0.1879], ["Ge", 0.7112, 0.8609, 0.6662], ["Y", 0.2065, 0.6806, 0.5493], ["O", 0.1472, 0.8509, 0.4548], ["O", 0.878, 0.4175, 0.7642], ["O", 0.7754, 0.6907, 0.0335], ["Ge", 0.3881, 0.5323, 0.72], ["Ge", 0.4868, 0.4367, 0.9564], ["O", 0.72, 0.5013, 0.1208], ["Y", 0.313, 0.6727, 0.9474], ["O", 0.8253, 0.3379, 0.0416], ["O", 0.5018, 0.5703, 0.0324], ["O", 0.3646, 0.6988, 0.149], ["Ge", 0.5217, 0.2475, 0.159], ["Ge", 0.2707, 0.2067, 0.2474], ["O", 0.6715, 0.0278, 0.7558], ["O", 0.3145, 0.2613, 0.5831], ["Ge", 0.2149, 0.1875, 0.9575], ["Ge", 0.4318, 0.7991, 0.7321], ["Ge", 0.6033, 0.1574, 0.7539], ["Y", 0.181, 0.3784, 0.5167], ["O", 0.8156, 0.3024, 0.5254], ["Ge", 0.6216, 0.4923, 0.745], ["O", 0.5097, 0.1676, 0.6274], ["O", 0.9635, 0.8497, 0.2656], ["Y", 0.1358, 0.046, 0.4794], ["Ge", 0.7464, 0.6854, 0.4348], ["Ge", 0.7641, 0.3622, 0.1758], ["O", 0.728, 0.5893, 0.8182], ["Ge", 0.082, 0.6655, 0.8242], ["O", 0.2631, 0.3405, 0.3289], ["O", 0.9174, 0.1844, 0.7152], ["O", 0.2535, 0.3252, 0.914], ["O", 0.4806, 0.4084, 0.6807], ["O", 0.3028, 0.089, 0.9083], ["O", 0.8038, 0.2091, 0.2246], ["O", 0.5052, 0.146, 0.8583], ["O", 0.1665, 0.7636, 0.9015], ["O", 0.7844, 0.8571, 0.8091], ["O", 0.5829, 0.8078, 0.7177], ["O", 0.0785, 0.1846, 0.8878], ["O", 0.0646, 0.6595, 0.6687], ["O", 0.3765, 0.7876, 0.5725], ["Ge", 0.4838, 0.6174, 0.1803], ["O", 0.6074, 0.418, 0.8816], ["O", 0.0209, 0.3007, 0.2032], ["Y", 0.8633, 0.5874, 0.6782], ["Y", 0.8416, 0.5096, 0.9567], ["O", 0.9488, 0.6283, 0.8615], ["O", 0.9709, 0.5331, 0.186], ["O", 0.0073, 0.0507, 0.1227], ["O", 0.2524, 0.5575, 0.4071], ["O", 0.602, 0.7037, 0.193], ["O", 0.6254, 0.3344, 0.2317], ["O", 0.5421, 0.9368, 0.5084], ["O", 0.8263, 0.6592, 0.2925], ["O", 0.6585, 0.0657, 0.3525], ["O", 0.6995, 0.267, 0.7415], ["O", 0.8588, 0.5801, 0.4801], ["Ge", 0.0814, 0.7888, 0.3251], ["Ge", 0.6676, 0.9453, 0.4367], ["O", 0.3883, 0.8506, 0.3398], ["O", 0.1039, 0.3501, 0.7258], ["O", 0.0652, 0.2275, 0.5347], ["O", 0.8152, 0.0897, 0.9554], ["Ge", 0.0609, 0.202, 0.7013], ["O", 0.1688, 0.5463, 0.8677], ["Ge", 0.7122, 0.0897, 0.2132], ["Ge", 0.9416, 0.5445, 0.3494], ["Y", 0.6375, 0.7353, 0.904], ["Ge", 0.2881, 0.483, 0.2849], ["O", 0.4559, 0.7818, 0.9], ["O", 0.7566, 0.9602, 0.5654], ["O", 0.3284, 0.681, 0.7421], ["O", 0.7601, 0.733, 0.5946], ["Ge", 0.1362, 0.402, 0.8728], ["O", 0.4573, 0.3244, 0.0452], ["O", 0.0485, 0.6583, 0.3847], ["Y", 0.3404, 0.1029, 0.7114], ["Ge", 0.4004, 0.906, 0.4839], ["O", 0.1532, 0.0918, 0.6808]]}, "run_times": ["r²SCAN and HSE06 on the channel's crystal in our DFT code (4 atoms): 11 s on 16 vCPUs (Intel Xeon).", "melt, quench and vibrations of the glass with PET-MAD, 6 runs (114 atoms): 2,127 to 2,451 s each on 4 vCPUs (AMD EPYC).", "r²SCAN relaxation of the glass in our DFT code, 6 runs (114 atoms): 154 to 641 s each on 16 vCPUs (AMD EPYC).", "levels of the glass in our DFT code, once with HSE06 and twice with dielectric-dependent PBE0, 6 runs (114 atoms): 334 to 1,002 s each on 16 vCPUs (AMD EPYC, Intel Xeon).", "melt and quench of the insulator on the channel with PET-MAD, 10 runs (291 atoms): 1,271 to 1,868 s each on 16 vCPUs (AMD EPYC).", "r²SCAN relaxation of the stack in our DFT code, 10 runs (381 atoms): 328 to 844 s each on 16 vCPUs (AMD EPYC, Intel Xeon)."]}